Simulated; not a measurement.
{"formula": "LiAlSi4O10", "space_group": "P2/c", "property": "elastic stiffness", "method": {"name": "r²SCAN, from the stresses under strains of about 1% with the atoms relaxed, at 0 K", "program": "dft", "known_error": "In our tests of r²SCAN on semiconductors and insulators without moments, the bulk modulus was typically 6% from the measured one (167 crystals), and the shear modulus 4%, mostly too high (57)."}, "notes": ["The constants are the independent ones, in Voigt's notation, with x along a and y in the plane of a and b.", "The first three moduli are a polycrystal's, as Hill's means of Reuss's and Voigt's bounds, and they give the sound speeds and the Debye temperature. The hydrostatic bulk modulus is a single crystal's, in the limit of zero pressure. The minimum conductivity is Cahill's estimate of what vibrations alone would carry in the same solid fully disordered, at high temperature, and isn't the crystal's.", "An elastically stable crystal can still have unstable vibrations.", "The remaining notes are on the crystal's structure and ground state.", "The gap in r²SCAN is typically 20 to 30% too narrow, by our tests."], "structure": {"cell": {"a": 7.656, "b": 5.138, "c": 11.794, "beta": 113.05}, "sites": [["Li", "2e", 0, 0.2558, 0.25], ["Al", "2e", 0, 0.7561, 0.25], ["Si", "4g", 0.2891, 0.4836, 0.4981], ["Si", "4g", 0.2891, 0.0135, 0.1477], ["O", "2b", 0.5, 0.5, 0], ["O", "2f", 0.5, 0.9669, 0.25], ["O", "4g", 0.1333, 0.4657, 0.8616], ["O", "4g", 0.1348, 0.0219, 0.7075], ["O", "4g", 0.2522, 0.1927, 0.5368], ["O", "4g", 0.2688, 0.3077, 0.095]], "relaxed_in": "r²SCAN", "starting_structure": "a measured one from the Crystallography Open Database"}, "values": {"bulk_modulus_GPa": 53.3, "shear_modulus_GPa": 44.3, "young_modulus_GPa": 104, "poisson_ratio": 0.17, "elastically_stable": true, "elastic_constants_GPa": {"C11": 180, "C12": 5.2, "C13": 56.4, "C22": 92.8, "C23": 2.6, "C33": 133, "C44": 48.1, "C55": 46.9, "C66": 35.9, "C15": -8.7, "C25": 4.5, "C35": 34.3, "C46": -10.3}, "density_g_per_cm3": 2.38, "hydrostatic_bulk_modulus_GPa": 47.3, "bulk_modulus_bounds_GPa": [47.3, 59.3], "shear_modulus_bounds_GPa": [39.7, 48.9], "universal_anisotropy_index": 1.4, "bulk_over_shear_modulus": 1.2, "young_moduli_along_x_y_z_GPa": [141, 92.1, 85.3], "linear_compressibilities_along_x_y_z_per_TPa": [2.45, 10.7, 7.94], "longitudinal_sound_speed_km_per_s": 6.87, "transverse_sound_speed_km_per_s": 4.31, "mean_sound_speed_km_per_s": 4.75, "debye_temperature_K": 596, "minimum_lattice_thermal_conductivity_W_per_m_K": 1.5}, "measured": ["Measured: density 2.4 g/cm³ (petalite).", "Measured: density 2.412 g/cm³ (petalite, natural crystal).", "Measured: density 2.42 g/cm³ (petalite, specific gravity of mineral)."], "ground_state": {"method": "r²SCAN", "program": "dft", "energy_above_hull_meV_per_atom": 4, "magnetic_order": "none"}, "run_times": {"this_property": ["r²SCAN relaxation in a fixed cell for the elastic constants, 9 runs (32 atoms, 50 k-points): from 16 s (3 steps) to 39 s (6 steps) on 16 vCPUs (AMD EPYC), summing to 3.8 min."]}}